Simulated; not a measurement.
{"formula": "EuS", "space_group": "Fm-3m", "property": "relaxed structure and formation energy", "method": {"name": "r²SCAN+rVV10", "program": "dft", "known_error": "On compounds with a large volume per atom in our tests, it missed measured formation enthalpies by 0.06 eV per atom and volumes by 1.7% on average. Its competing phases and elements may have used any of our builds. Put on one zero, their energies agreed within 0.13 meV per atom in nine of ten, but about one magnetic run in fifty ended in another state."}, "notes": ["A learned potential took the relaxation's first steps, and DFT finished it. No distortion of lower symmetry was looked for, except any that an order of spins or orbitals brings, so the crystal may be unstable against one.", "The hull is built from a list of measured and predicted phases of these elements, in the same method. Most of those were relaxed by a learned potential and then loosely by DFT, which in a few left the potential's cell as it was.", "The states at the Fermi level are averaged over about 0.1 eV.", "r²SCAN can make the volume of a compound of divalent Eu 5% too small."], "caution": "Some of these results are doubtful; see the notes after them.", "values": {"formation_energy_eV_per_atom": -2.493, "energy_above_hull_meV_per_atom": 0, "cohesive_energy_eV_per_atom": 5.23, "band_gap_eV": 0.0, "states_at_fermi_level_per_eV_per_atom": 0.38, "unenhanced_sommerfeld_coefficient_mJ_per_K2_per_mol_of_atoms": 0.9, "density_g_per_cm3": 6.15, "volume_Å3_per_atom": 24.83, "magnetic_order": "ferromagnetic", "kind_of_order_is_decided_in_this_method": true, "net_moment_μB_per_formula_unit": 6.99, "dimensions_of_bonding": 3, "is_polar": false, "nearest_neighbours_Å": {"Eu–S": 2.92}, "neighbours": {"Eu": "6 S at 2.92 Å [EuS₆ octahedron]", "S": "6 Eu at 2.92 Å"}, "lowest_mixture_of_other_formulas": [{"formula": "Eu3S4", "space_group": "I-43d", "share_of_atoms": 0.875, "formation_energy_eV_per_atom": -2.247, "structure_is_from": "the Materials Project"}, {"formula": "Eu", "share_of_atoms": 0.125}], "energy_above_that_mixture_meV_per_atom": -527}, "measured": ["Measured at an unlisted temperature: a = 5.969 Å (Nowacki, Zeitschrift für Kristallographie, 1938; COD 8104348). Cells that old were often given in kX units, and so may be 0.2% too short. The relaxed volume is 6.6% smaller.", "The measured band gap is 1.64 eV, narrowing to 1.51 eV at 0 K, at an unstated temperature, by optical absorption, taken here to be of the form with space group Fm-3m (quoted by An et al., arXiv:1012.4026, 2010).", "The measured optical gap is 1.64 eV, at an unstated temperature, by optical absorption, taken here to be of the form with space group Fm-3m (quoted by An et al., arXiv:1012.4026, 2010).", "The measured slope of the gap with pressure is −89 meV/GPa, as a mean from 0 to 13.5 GPa, at room temperature, by optical absorption, on a pressed powder (Monteseguro et al., Scientific Reports, 2022).", "The measured magnetic order is ferromagnetic, down to 4 K, by magnetic measurements (McGuire et al., Journal of Applied Physics, 1963).", "The measured net moment is about 7 μB per formula unit, at a low temperature, by SQUID magnetometry, on a sintered polycrystal (Matsumoto et al., Cryogenics, 2016).", "The measured Curie temperature is 16.6 K, on a powder (Passell et al., Physical Review B, 1976).", "The measured Weiss temperature is 19 K (quoted by Zeuner et al., Journal of the American Chemical Society, 2009).", "The measured effective moment of the f ion is 7.9 μB, on a single crystal (quoted by Li et al., Molecules, 2022).", "The measured bulk modulus is 61.5 GPa, by x-ray diffraction (quoted by Monteseguro et al., Scientific Reports, 2022).", "The measured pressure of the first change of structure is 21.5 GPa, to the CsCl type (quoted by Monteseguro et al., Scientific Reports, 2022).", "The measured electronic permittivity is 5 ± 0.6, from reflectivity (quoted by Holtzberg et al., IBM Final Technical Report, Contract DAAH01-70-C-1309, 1971).", "The measured isomer shift of its Eu atoms is −11.496 mm/s, against EuF₃, at room temperature (quoted by Huyan et al., arXiv:2306.16517, 2023).", "The measured elastic constants are C₁₁ = 130 GPa and C₄₄ = 27 GPa, by ultrasonic measurements (quoted by An et al., arXiv:1012.4026, 2010). In a magnet, the spins and their domains can soften a measured modulus.", "A measured gap includes the effects of vibrations and of spin–orbit coupling, which usually narrow it, and an optical one is lower again by the exciton's binding. Where the gap is indirect, a value that isn't said to be direct or indirect may be the lowest direct gap.", "A real order can be non-collinear, or repeat over a longer distance than any of the few arrangements that are calculated.", "A measured moment includes the orbital part, which a calculation without spin–orbit coupling leaves out.", "Measured: band gap 1.65 eV (rocksalt, 298 K).", "Measured: cohesive energy 204.8 kcal/mol (298 K).", "Measured: density 5.71 g/cm³ (pycnometry).", "Measured: density 5.75 g/cm³ (cubic, theoretical density).", "Measured: density 5.793 g/cm³ (NaCl type, powder, 303 K, X-ray diffraction).", "Measured: formation enthalpy -106.7 kcal/mol (298 K).", "Measured: formation enthalpy -451.9 kJ/mol (cubic, 298 K).", "Measured: formation enthalpy -443.5 kJ/mol (rock-salt, 298 K).", "Measured: optical gap 1.65 eV.", "Measured: optical gap 1.65 eV (absorption edge).", "Measured: saturation moment per atom 3.45 μB.", "Measured: saturation moment per atom 3.4 μB (extrapolated to 0 K).", "Measured: saturation moment per atom 3.44 μB (rock-salt).", "Measured: volume 26.58 Å³/atom (diffraction)."], "structure": {"cell": {"a": 5.835}, "sites": [["Eu", "4a", 0, 0, 0], ["S", "4b", 0.5, 0.5, 0.5]], "relaxed_in": "r²SCAN+rVV10", "before_relaxation": {"source": "a measured one from the Crystallography Open Database", "space_group": "Fm-3m", "cell": {"a": 5.969}, "sites": [["Eu", "4a", 0, 0, 0], ["S", "4b", 0.5, 0.5, 0.5]]}}, "notes_on_the_results": {"notes": ["Its volume ends 7% smaller than in the measured structure from which it began, which is beyond the usual error.", "Through its 6 S, Eu shares edges with 12 Eu, and corners with 6 Eu (Eu–S–Eu 180°).", "The formation energy is relative to distorted bcc Eu (antiferromagnetic in r²SCAN+rVV10) and orthorhombic S₈.", "Learned potentials relaxed some other structures of this formula and put them higher, and DFT didn't calculate them. The nearest is in space group I4/mmm, and is estimated to lie about 220 meV per atom higher.", "The relaxed crystal is itself among the listed phases, one from the Materials Project, and the Materials Project or the COD lists a sample in its space group.", "It has no gap, as the valence and conduction bands overlap, by at least 0.23 eV. r²SCAN puts europium's filled 4f states too high, which often closes a gap, and then makes its magnetic order unreliable. In that functional the crystal's electrons nearly fill whole bands, so the real one may well be a semiconductor.", "r²SCAN+rVV10 can choose the wrong magnetic order in a metal."]}, "run_times": {"relaxation_and_ground_state": ["r²SCAN+rVV10 single point, 4 runs (spin-polarised): from 5 s (2 atoms, 6×6×6 k-mesh) to 11 s (4 atoms, 864 k-points, light settings) on 4 vCPUs (AMD EPYC), summing to 34 s.", "r²SCAN+rVV10 single point, 3 runs (8 atoms, spin-polarised): from 4 s (432 k-points, light settings) to 12 s (1,024 k-points) on 16 vCPUs (AMD EPYC), summing to 23 s.", "r²SCAN+rVV10 relaxation (2 atoms, 12×12×12 k-mesh, spin-polarised, 4 steps): 10 s on 4 vCPUs (AMD EPYC).", "r²SCAN+rVV10 relaxation, 3 runs (spin-polarised): from 7 s (2 atoms, 16×16×16 k-mesh, 4 steps) to 16 s (8 atoms, 1,024 k-points, 4 steps) on 16 vCPUs (AMD EPYC), summing to 35 s.", "r²SCAN+rVV10 single point with band energies, 2 runs (2 atoms, 16×16×16 k-mesh, spin-polarised): 10 s (bands at 145 k-points) and 10 s (bands at 5 k-points) on 4 vCPUs (AMD EPYC).", "Together these used 20 vCPU-minutes."]}}